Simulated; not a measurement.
{"formula": "LuAuIn", "space_group": "P-62m", "property": "relaxed structure and formation energy", "method": {"name": "r²SCAN", "program": "our DFT code", "known_error": "On alloys and other crystals with few anions or none in our tests, it missed measured formation enthalpies by 0.05 eV per atom and volumes by 1.5% on average. Its competing phases and elements may have used one too. Put on one zero, their energies agreed within 0.13 meV per atom in nine of ten, but about one magnetic run in fifty ended in another state."}, "notes": ["A learned potential took the relaxation's first steps, and DFT finished it. No distortion of lower symmetry was looked for, except any that an order of spins or orbitals brings, so the crystal may be unstable against one.", "The values with spin–orbit coupling rest on a further run, with no atom moved. All the others leave it out. In our tests on six compounds, our DFT code and VASP differed by 0.01 eV per atom on average in the coupling's effect on the formation energy.", "The hull is built from a list of measured and predicted phases of these elements, in the same method. Most of those were relaxed by a learned potential and then loosely by DFT, which in a few left the potential's cell as it was.", "In our tests the cohesive energies of 22 transition metals missed by 0.4 eV per atom on average, and a compound carries its elements' errors in proportion.", "The states at the Fermi level are averaged over about 0.1 eV.", "A label such as Au1 counts that element's sites, in the structure's order.", "The formation energy is relative to hcp Lu (ferromagnetic in r²SCAN, unlike the real metal; the moments lower it by about 25 meV per atom), fcc Au and tetragonal In."], "values": {"formation_energy_eV_per_atom": -0.797, "energy_above_hull_meV_per_atom": 0, "cohesive_energy_eV_per_atom": 4.18, "band_gap_eV": 0.0, "states_at_fermi_level_per_eV_per_atom": 0.3, "unenhanced_sommerfeld_coefficient_mJ_per_K2_per_mol_of_atoms": 0.71, "density_g_per_cm3": 12.37, "volume_Å3_per_atom": 21.78, "magnetic_order": "none", "formation_energy_with_spin_orbit_eV_per_atom": -0.826, "band_gap_with_spin_orbit_eV": 0.0, "states_at_fermi_level_with_spin_orbit_per_eV_per_atom": 0.29, "dimensions_of_bonding": 3, "is_polar": false, "nearest_neighbours_Å": {"Au–In": 2.8, "Lu–Au": 3.03}, "neighbours": {"Lu": "5 Au (4 at 3.03 and 1 at 3.08 Å) and 6 In (2 at 3.20 and 4 at 3.32 Å)", "Au1": "6 In at 2.80 Å and 3 Lu at 3.08 Å", "Au2": "3 In at 2.86 Å and 6 Lu at 3.03 Å", "In": "4 Au (2 at 2.80 and 2 at 2.86 Å) and 6 Lu (2 at 3.20 and 4 at 3.32 Å)"}, "shortest_distances_of_other_pairs_Å": {"In–In": 3.52, "Lu–Lu": 3.85, "Au–Au": 3.85}, "lowest_mixture_of_other_formulas": [{"formula": "Lu2Au2In", "space_group": "P4/mbm", "share_of_atoms": 0.741, "formation_energy_eV_per_atom": -0.865, "structure_is_from": "the Materials Project"}, {"formula": "LuIn3", "space_group": "Pm-3m", "share_of_atoms": 0.148, "formation_energy_eV_per_atom": -0.421, "structure_is_from": "the Materials Project"}, {"formula": "AuIn2", "space_group": "Fm-3m", "share_of_atoms": 0.111, "formation_energy_eV_per_atom": -0.312, "structure_is_from": "the Materials Project"}], "energy_above_that_mixture_meV_per_atom": -59}, "structure": {"cell": {"a": 7.67, "c": 3.847}, "sites": [["Lu", "3f", 0.4015, 0, 0], ["Au", "1a", 0, 0, 0], ["Au", "2d", "1/3", "2/3", 0.5], ["In", "3g", 0.735, 0, 0.5]], "relaxed_in": "r²SCAN", "before_relaxation": {"source": "a calculated one from the Materials Project", "space_group": "P-62m", "cell": {"a": 7.573, "c": 3.948}, "sites": [["Lu", "3f", 0.4042, 0, 0], ["Au", "1a", 0, 0, 0], ["Au", "2d", "1/3", "2/3", 0.5], ["In", "3g", 0.7382, 0, 0.5]]}}, "notes_on_the_results": {"notes": ["Learned potentials relaxed some other structures of this formula and put them higher, and DFT didn't calculate them. The nearest is in space group C2/m, and is estimated to lie about 90 meV per atom higher.", "The relaxed crystal is itself among the listed phases, one from the Materials Project, and the Materials Project or the COD lists a sample in its space group.", "No lower state came from starting with parallel spins."]}, "run_times": {"relaxation_and_ground_state": ["Our DFT code, r²SCAN single point, 5 runs (9 atoms): from 11 s (225 k-points, light settings) to 25 s (637 k-points) on 4 vCPUs (AMD EPYC), summing to 93 s.", "Our DFT code, r²SCAN relaxation, 2 runs (9 atoms): 28 s (250 k-points, 5 steps) and 47 s (225 k-points, 10 steps) on 4 vCPUs (AMD EPYC).", "Our DFT code, r²SCAN relaxation (9 atoms, 637 k-points, 5 steps): 19 s on 16 vCPUs (AMD EPYC).", "Our DFT code, r²SCAN single point with band energies (9 atoms, 250 k-points, bands at 128 k-points): 20 s on 16 vCPUs (AMD EPYC).", "Our DFT code, r²SCAN single point with density of states (9 atoms, 128 k-points, 1,024-point k-mesh for the density of states): 25 s on 4 vCPUs (AMD EPYC).", "Our DFT code, r²SCAN+SOC single point with density of states (9 atoms, 128 k-points, 1,024-point k-mesh for the density of states): 69 s on 16 vCPUs (AMD EPYC).", "Together these used 42 vCPU-minutes."]}}